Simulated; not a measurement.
{"formula": "MnS", "space_group": "F-43m", "property": "the electronic and static permittivities, Born charges and optical vibrations at Γ", "method": {"name": "the dielectric response, starting from the crystal as relaxed in revPBE+D3", "program": "our DFT code", "run_in": "revPBE+D3", "as_run": ["Our DFT code calculated the response to a field and the vibrations at Γ by perturbation theory in revPBE+D3, for the relaxed crystal, in its magnetic order and averaged over that order's domains."], "by_quantity": ["birefringence: revPBE+D3, of the electrons alone, at long wavelengths; in size", "refractive index: revPBE+D3, of the electrons alone, at long wavelengths"], "in_general": "Perturbation theory gives the electronic permittivity and, except in most magnets, the Born charges. Where it can't take the ground state's functional, another stands in. Harmonic vibrations give the ions' part. Against measurements, r²SCAN's electronic permittivity was typically 5% off (HSE06's 2%), at worst 31% high or 66% low, and the top frequency 3%. Across 120 crystals, r²SCAN's static permittivity was typically 4% off below 20, and 21% above. Our DFT code gives the electrons' response and force constants. A repeat uses VASP. Our own scripts take slopes where runs give only forces or Berry phases, impose symmetry and sum rules, find the modes, and apply Gonze and Lee's formulas.", "caveats": ["In our tests r²SCAN's ε∞ was 7% above measurement in GaAs, but 29% in Cu₂O, whose band edge has d states."]}, "notes": ["Our DFT code calculated the response to a field and the vibrations at Γ by perturbation theory in revPBE+D3, for the relaxed crystal, in its magnetic order and averaged over that order's domains."], "caution": "Some of these results are doubtful; see the notes after them.", "structure": {"cell": {"a": 5.347}, "sites": [["Mn", "4a", 0, 0, 0], ["S", "4c", 0.25, 0.25, 0.25]], "relaxed_in": "revPBE+D3", "starting_structure": "a measured one from the Crystallography Open Database"}, "values": {"electronic_permittivity": 11.1, "static_permittivity": 13.2, "refractive_index": 3.331, "birefringence": 0, "lowest_optical_vibration_at_Γ_in_cm⁻¹": 320, "highest_vibration_at_Γ_without_the_longitudinal_shift_in_cm⁻¹": 320, "highest_vibration_at_Γ_with_the_longitudinal_shift_in_cm⁻¹": 349}, "notes_on_the_results": {"notes": ["Electronic permittivity ε∞, with the ions held: 11.10. Well below the gap and above the vibrations, the mean gives a refractive index of 3.331. In revPBE+D3, whose gaps are usually too narrow, the least direct gap is only 1.17 eV, so the index and the figures that follow from it may be too large. In our tests r²SCAN's ε∞ was 7% above measurement in GaAs, but 29% in Cu₂O, whose band edge has d states.", "Born charges in e, as means over directions: Mn +1.83, S −1.83.", "Static permittivity, with the ions free and the cell held: 13.2. The ions' part comes from the vibration at 320 cm⁻¹, whose kinetic energy is 63% S and 37% Mn.", "Optical vibrations at Γ, without the longitudinal shift, in cm⁻¹: 320* (×3). Those marked * are infrared-active. With the field that a long polar wave brings, the highest frequency in any direction is 349 cm⁻¹."], "on_the_method": {"caveats": ["In revPBE+D3, whose gaps are usually too narrow, the least direct gap is only 1.17 eV, so the index and the figures that follow from it may be too large.", "D3's coefficients change steeply with this crystal's size, which may have given it a false cell, energy, modulus or magnetic order."]}}, "run_times": {"this_calculation": ["Our DFT code, revPBE+D3 DFPT Γ-point phonons, permittivity and Born charges with their ground state (8 atoms, 147 k-points, 256-point k-mesh for the field's response in a reduced basis, spin-polarised): 7.9 min on 16 vCPUs (Intel Xeon)."]}}